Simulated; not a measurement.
{"material": "amorphous Si₇₅Al₂₅ oxynitride with 25% N", "family": "silicate, aluminate and oxynitride glasses", "design": {"Al": 25, "Mg": 0, "Sr": 0, "La": 0, "Y": 0, "Sc": 0, "Ta": 0, "Ti": 0, "nitrogen": 25}, "nominal_atomic_percent": {"Si": 28.12, "Al": 9.38, "O": 46.88, "N": 15.62}, "method": "A learned potential (a NEP fitted to r²SCAN) cooled 16 melts of about 400 atoms from 4025 K at 7 K/ps in LAMMPS. Anions were kept from pairing in the melts, and any percentage of N in the name is of the anions. The densities and neighbours are the potential's, at 300 K, over the 16 that stayed amorphous. The mean coordination counts the anions around a cation, which lie within 2.4 Å of Al and 2.1 Å of Si, or 0.1 Å more for nitrogen. The neighbours are counted in the same way. The rest are means over small cells, which the potential quenched faster. r²SCAN in the DFT code relaxed the atoms without spin, in a cell whose volume the potential had set, and HSE06 was run on the result. A gap lies between a cell's highest filled and lowest empty levels at Γ, so tail and defect states count. The formation energy is from the elements' crystals and O₂ and N₂ molecules, with no correction. The quench is many orders of magnitude faster than any real melt's, and the glass has no hydrogen or pores, so a deposited film may be denser or lighter. This composition may crystallise, unmix or lose nitrogen when it is really melted.", "check_against_measurements": {"summary": "This method's density was compared with 56 measurements on bulk silicate, aluminate and oxynitride glasses, of which 23 were new after the potential's last refit. It was 4% low on average and 11% low at worst, in the only glass with Ta, and a change between two glasses was off by 3.7% (root mean square). Only one glass had Ti, and every one with nitrogen also had Mg, Sr, Sc, Y or La. The number density is the same quantity over the known mean mass, so it has the same errors. No deposited film was compared, and nor was any gap, formation energy or coordination number.", "properties": {"density": {"bar": "met", "least_change_taken_as_resolved": "8%"}, "number density": {"bar": "met", "least_change_taken_as_resolved": "8%"}}}, "density_g_per_cm3": {"mean": 2.589, "standard_error": 0.009}, "atoms_per_nm3": {"mean": 77.52, "standard_error": 0.273}, "mean_coordination": {"mean": 4.031, "standard_error": 0.004}, "formation_energy_ev_per_atom": {"mean": -2.389, "standard_error": 0.012}, "r2scan_gap_ev": {"mean": 3.761, "standard_error": 0.054}, "hse06_gap_ev": {"mean": 4.719, "standard_error": 0.054}, "each_glass_density_g_per_cm3": [2.563, 2.588, 2.506, 2.616, 2.665, 2.613, 2.64, 2.588, 2.594, 2.57, 2.607, 2.588, 2.578, 2.595, 2.55, 2.572], "neighbours": {"Al": {"O": {"number": 3.067, "distance_angstrom": 1.815}, "N": {"number": 1.058, "distance_angstrom": 1.885}}, "Si": {"O": {"number": 2.654, "distance_angstrom": 1.638}, "N": {"number": 1.346, "distance_angstrom": 1.73}}}, "small_cells": {"asked": 6, "relaxed": 6, "with_hse06": 6, "whose_relaxation_ended_early": 0, "with_crystalline_order": 0}, "run_times": ["a learned potential's quench at 7 K/ps in LAMMPS, 4 melts to a run, 4 runs (400 atoms): 4,167 to 4,818 s each on 4 vCPUs (AMD EPYC).", "a learned potential's quench of 6 small cells in LAMMPS (80 atoms): 400 s on 4 vCPUs (AMD EPYC).", "r²SCAN relaxation, 6 runs (80 atoms): 21 to 39 s each on 16 vCPUs (Intel Xeon).", "r²SCAN single point, 6 runs (80 atoms): 6 to 17 s each on 16 vCPUs (AMD EPYC, Intel Xeon).", "HSE06 single point, 6 runs (80 atoms): 17 to 21 s each on 16 vCPUs (Intel Xeon)."]}